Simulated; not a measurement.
{"formula": "K2Co3S4", "space_group": "Fmmm", "property": "relaxed structure and formation energy", "method": {"name": "r²SCAN", "program": "dft", "known_error": "On compounds other than oxides and halides in our tests, it missed measured formation enthalpies by 0.06 eV per atom and volumes by 1.6% on average. Its competing phases and elements may have used any of our builds. Put on one zero, their energies agreed within 0.13 meV per atom in nine of ten, but about one magnetic run in fifty ended in another state."}, "notes": ["A learned potential took the relaxation's first steps, and DFT finished it. No distortion of lower symmetry was looked for, except any that an order of spins or orbitals brings, so the crystal may be unstable against one.", "The hull is built from a list of measured and predicted phases of these elements, in the same method. Most of those were relaxed by a learned potential and then loosely by DFT, which in a few left the potential's cell as it was.", "In our tests the cohesive energies of 22 transition metals missed by 0.4 eV per atom on average, and a compound carries its elements' errors in proportion.", "A label such as Co1 counts that element's sites, in the structure's order.", "The formation energy is relative to bcc K, ferromagnetic fcc Co (lower in r²SCAN than its usual form) and orthorhombic S₈.", "r²SCAN can choose the wrong magnetic order, or give one to a crystal that really has none."], "caution": "Some of these results are doubtful; see the notes after them.", "structure": {"cell": {"a": 5.678, "b": 9.705, "c": 13.4}, "sites": [["K", "8i", 0, 0, 0.3411], ["Co", "4a", 0, 0, 0], ["Co", "8e", 0.25, 0.25, 0], ["S", "16m", 0, 0.1668, 0.11]], "relaxed_in": "r²SCAN", "before_relaxation": {"source": "a calculated one from the Alexandria database", "space_group": "Fmmm", "cell": {"a": 5.705, "b": 9.741, "c": 13.685}, "sites": [["K", "8i", 0, 0, 0.3443], ["Co", "4a", 0, 0, 0], ["Co", "8e", 0.25, 0.25, 0], ["S", "16m", 0, 0.1669, 0.1082]]}}, "values": {"formation_energy_eV_per_atom": -0.809, "energy_above_hull_meV_per_atom": 28, "cohesive_energy_eV_per_atom": 3.89, "band_gap_eV": 1.22, "gap_is_direct": false, "least_direct_gap_eV": 1.45, "density_g_per_cm3": 3.45, "volume_Å3_per_atom": 20.51, "magnetic_order": "ferromagnetic", "kind_of_order_is_decided_in_this_method": false, "net_moment_μB_per_formula_unit": 3.0, "dimensions_of_bonding": 3, "is_polar": false, "nearest_neighbours_Å": {"Co–S": 2.19, "K–S": 3.3}, "neighbours": {"K": "8 S (2 at 3.30, 4 at 3.33 and 2 at 3.50 Å)", "Co1": "4 S at 2.19 Å and 4 Co at 2.81 Å [CoS₄ square, angles 85 to 95°]", "Co2": "4 S at 2.20 Å and 4 Co (2 at 2.81 and 2 at 2.84 Å) [CoS₄ square, angles 84 to 96°]", "S": "3 Co (1 at 2.19 and 2 at 2.20 Å) and 4 K (1 at 3.30, 2 at 3.33 and 1 at 3.50 Å)"}, "shortest_distances_of_other_pairs_Å": {"K–Co": 3.53, "K–K": 3.74}, "lowest_mixture_of_other_formulas": [{"formula": "K2CoS2", "space_group": "Ibam", "share_of_atoms": 0.556, "formation_energy_eV_per_atom": -1.06, "structure_is_from": "the Materials Project"}, {"formula": "CoS", "space_group": "F-43m", "share_of_atoms": 0.444, "formation_energy_eV_per_atom": -0.51, "structure_is_from": "our own calculations"}], "energy_above_that_mixture_meV_per_atom": 7}, "notes_on_the_results": {"notes": ["Another state ties with parallel spins, which are shown by convention.", "Through its 4 S, each Co shares edges with 4 Co. That count leaves out K.", "The crystal lies 28 meV per atom above another structure of this formula, one built by analogy with a form of K₂Mn₃S₄, in space group P2/c. That structure has a formation energy of −0.837 eV per atom and 21.5 Å³ per atom, and is listed with 18 atoms in its primitive cell. On its own mesh of k-points, that structure's gap is 0.8 eV in r²SCAN (a full calculation may find another magnetic order, and a gap that differs by about 1 eV).", "The magnetic order is undecided, since the lowest states are too close to rank with confidence.", "The gap depends on the order: in r²SCAN and on the same k-points, another state, with opposed spins and no net moment, has a gap that is 0.14 eV wider.", "The band gap runs from the top of the valence bands at a point near k = (0.72, 0, 0) in the minority spin to the bottom of the conduction bands at a point near k = (0.41, 0.02, 1) in the other. The least direct gap within one spin lies at the zone-boundary point k = (0.5, 0.5, 0.5). Here k is in the reciprocal axes of the conventional cell.", "Without a U, the gap in r²SCAN of a compound with moments on an open d shell can be several times too narrow."]}, "run_times": {"relaxation_and_ground_state": ["The learned potential PET-OMat, first guess at the structure, which DFT may not use (9 atoms): 12 s on 4 vCPUs (AMD EPYC).", "r²SCAN single point, 14 runs: from 7 s (9 atoms, 63 k-points, light settings) to 29 s (9 atoms, 240 k-points, spin-polarised) on 4 vCPUs (Intel Xeon), summing to 3.7 min.", "r²SCAN single point, 2 runs (18 atoms, spin-polarised): 7 s (120 k-points) and 12 s (32 k-points, light settings) on 16 vCPUs.", "r²SCAN relaxation (9 atoms, 63 k-points, spin-polarised, 6 steps): 19 s on 4 vCPUs (Intel Xeon).", "r²SCAN single point with band energies, 3 runs (9 atoms, 240 k-points, spin-polarised): from 11 s (bands at 26 k-points) to 21 s (bands at 85 k-points) on 16 vCPUs (Intel Xeon), summing to 49 s.", "Together these used 35 vCPU-minutes."]}}